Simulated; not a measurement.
{"formula": "HfCrCo4", "space_group": "F-43m", "property": "Bader charges", "method": {"name": "r²SCAN, with Bader's analysis of the density", "program": "our DFT code", "known_error": "In our tests on over 100 crystals, our DFT code's and VASP's mean charges of an element differed by 0.01 e in the median, and by about 0.3 e at most, in perchlorates, where our DFT code's match a calculation with all the electrons."}, "notes": ["A Bader charge is not an oxidation state: in a salt it's usually smaller, and in an alloy it also counts how the atoms share the space.", "Our own script averages the atoms' charges, and gives any maximum of the density on a bond between two like atoms of a non-metal or metalloid to those atoms.", "Electrons between the atoms, as in an electride, count as an atom's unless the density has a maximum there.", "The values leave out spin–orbit coupling.", "The remaining notes are on the crystal's structure and ground state.", "r²SCAN puts the magnetic metals Cr, Fe and Co too low in energy beside many of their compounds, so one that has been made can seem unstable, most of all where that element is among its competing phases.", "r²SCAN can give a metal moments that are too large, or that the real one lacks, and can choose the wrong order."], "values": {"mean_charges_e": {"Hf": 1.53, "Cr": 0.52, "Co": -0.51}, "mean_basin_volumes_Å3": {"Hf": 13.2, "Cr": 12.4, "Co": 13.0}}, "structure": {"cell": {"a": 6.776}, "sites": [["Hf", "4a", 0, 0, 0], ["Cr", "4c", 0.25, 0.25, 0.25], ["Co", "16e", 0.6248, 0.6248, 0.6248]], "relaxed_in": "r²SCAN", "starting_structure": "a calculated one from the Alexandria database"}, "ground_state": {"method": "r²SCAN", "program": "our DFT code", "energy_above_hull_meV_per_atom": 43, "magnetic_order": "ferromagnetic"}, "run_times": {"this_property": ["Our DFT code, r²SCAN single point with Bader charges (6 atoms, 11×11×11 k-mesh, spin-polarised): 62 s on 4 vCPUs (AMD EPYC)."]}}